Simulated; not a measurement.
{"title": "First ligand exchange, on α-cristobalite SiO₂(101) with 4.9 single silanols per nm²: Ru(EtCp)(dmpd) binds at O–H and loses EtCp as EtCpH", "sort": "first ligand exchange", "process": "Steps of this sort occur in a precursor's half-cycle of atomic layer deposition. These molecules and this surface are one of many combinations that were calculated for comparison, and need not be a working process.", "equation": "O–H* + Ru(EtCp)(dmpd) → O–Ru(dmpd)* + EtCpH", "notation": "A star marks what is bound to the surface. EtCp is ethylcyclopentadienyl and dmpd is 2,4-dimethylpentadienyl.", "surface": "α-cristobalite SiO₂(101) with 4.9 single silanols per nm²", "molecules": ["Ru(EtCp)(dmpd), (2,4-dimethylpentadienyl)(ethylcyclopentadienyl)ruthenium (DER)", "EtCpH, 1-ethylcyclopentadiene"], "series": [{"series": "on α-cristobalite SiO₂(101) with 4.9 single silanols per nm²: a precursor of Ru binds at O–H and loses EtCp as EtCpH", "what_changes": "the rest of the precursor", "here": "Ru(EtCp)(dmpd)"}, {"series": "on α-cristobalite SiO₂(101) with 4.9 single silanols per nm²: Ru(EtCp)(dmpd) binds at O–H and loses L as HL", "what_changes": "which ligand L reacts", "here": "EtCp"}], "method": {"slab": "The slab was cut from the bulk crystal, with two sheets of tetrahedra. Its lowest layers are held at the bulk's places, and their cut bonds are capped with H. Its top was annealed with the learned potential PET-MAD-S 1.6, and r²SCAN+rVV10 then chose among several forms. The cell has r²SCAN+rVV10's own lattice constants. For this record DFT relaxed all but the 40 held atoms of the slab's 112 (Si₃₂H₁₆O₆₄), in a periodic cell of 12.86 by 12.86 Å at 99° (1.63 nm²) that is 27.5 Å high.", "dft": "Plane-wave PAW DFT in our DFT code, with a cutoff of 540 eV (around which the plane waves fade out), the Γ point alone, Gaussian smearing of 0.01 eV and a dipole correction. Each gas is one molecule in a box, at the same cutoff. Structures were converged on r²SCAN+rVV10's own forces, to 0.03 eV/Å unless a doubt says otherwise, by our optimiser, in which a learned potential only chooses the next point. Each energy is then a single point with a search for lower electronic states, magnetic ones included. The values in HSE06-D3(BJ), rev-vdW-DF2, RPBE and ωB97M-V are such single points on r²SCAN+rVV10's structures, and not those methods' own minima or saddles. RPBE has no dispersion term, so can put a state that dispersion binds, as it does a large adsorbed molecule, far too high.", "search": "Paths were searched with the potential PET-MAD (PET-MAD-S 1.6, learned from r²SCAN without spin), with D3(BJ) added. From 16 choices of reacting atoms it relaxed 224 poses with the bonds half made, tried to climb from 32 of them to saddles, and drove the bonds from 20 other starts, and found 45 paths, repeats included. The choices were of these sorts: at an OH bonded to one Si, with that group's own hydrogen; at an OH bonded to one Si, with the proton of a neighbour, an OH bonded to one Si; at an OH bonded to one Si, with that group's own hydrogen, from a start that also touches an OH bonded to one Si. A second learned potential made 192 further searches for saddles and relaxed 200 poses of the adsorbed gas. The path that is given began as the second potential's proposal. 7 of the lowest paths were then tried in DFT. The record gives one that runs downhill from the gas if there is one, and otherwise the lowest, preferring those without side reactions. Each saddle has a negative curvature in DFT, and was followed down on both sides. A lower path, or another reaction altogether, may exist. Any barrier between the gas and the path's start wasn't searched for in DFT.", "zero_point_terms": "They are harmonic, from the vibrations of 16 atoms at and around the reacting bonds, with all the others held. Each is for r²SCAN+rVV10's own states, and needn't suit a method whose value is between others. None is given for a value whose free molecule isn't wholly among those atoms.", "warnings": "The optimiser's points go through the program's interface for dynamics, which can warn of a trajectory's energy whenever the search jumps to an unrelated structure. A real change of electronic state at a given structure shows against its single point, and is then listed as a doubt."}, "known_errors": ["This sort of step missed our check against measurements. Against 4 measured apparent activation energies, of silanes with silica's OH and of water with Al–CH₃, with zero-point terms added, r²SCAN+rVV10 was off by 0.27 eV on average (31% of their mean size), and too low in 2. On the same structures the error was 0.26 eV (30%) in HSE06-D3(BJ), 0.28 eV (33%) in rev-vdW-DF2, 0.48 eV (56%) in RPBE. Of 5 differences over 0.3 eV between those cases, r²SCAN+rVV10 had the right sign in 3, and was off by 0.45 eV (55%) on average. One reference was measured in supercritical CO₂, and one is our slope through two measured rates. No barrier of a metal precursor, or on a nitride, was checked. As a rough test of energies, one molecule's ligand exchanges in r²SCAN+rVV10 released this share of a whole cycle's measured heat, which includes the film's condensation: 72% for Al₂O₃.", "In 97 random steps of this kind, searched with one potential, a second search with twice the tries found a path more than 0.1 eV lower, or one with no barrier, in 16, where barriers averaged 0.9 eV. Three slower ones hadn't ended, and neither search can find a mechanism that wasn't among its routes.", "On our structures, mostly of non-metals, VASP's single points repeated 133 of r²SCAN+rVV10's barriers to 0.008 eV on average (1% of their mean size), and 159 reaction energies to 0.012 eV (1%). A finer k-mesh moved such values by under 0.01 eV on average (under 1%), and by 0.17 eV at most.", "Energies are electronic ones, extrapolated to no smearing, with no zero-point, thermal or entropy terms and no spin–orbit coupling. They hold for this slab and coverage, and the slab's size wasn't varied for this case."], "reacting_bonds": {"site_and_mechanism": "at an OH bonded to one Si, with that group's own hydrogen", "bonds_to_form": ["H109–C114", "Ru113–O105"], "bonds_to_break": ["O105–H109"], "bonds_free_to_break_or_stay": ["Ru113–C114", "Ru113–C115", "Ru113–C118", "Ru113–C119", "Ru113–C120"]}, "outcome": "One saddle was found on the path. The path's largest rise is from the adsorbed complex to the products apart.", "values": [{"quantity": "barrier", "definition": "The energy of the saddle less that of the adsorbed complex. The path itself starts 0.06 eV above the latter, and no barrier between those two was calculated.", "eV": {"r²SCAN+rVV10": 1.77, "HSE06-D3(BJ)": 1.99, "rev-vdW-DF2": 1.65, "RPBE": 1.68, "ωB97M-V": 2.0}, "agreement": "The slab's 4 methods with dispersion span 0.35 eV, or 20% of r²SCAN+rVV10's value.", "zero_point_term_to_add_eV": {"r²SCAN+rVV10": -0.06}}, {"quantity": "saddle's energy from the gas", "definition": "The energy of the saddle less that of the reactants apart. It's negative where the saddle lies below the gas's level.", "eV": {"r²SCAN+rVV10": 0.67, "HSE06-D3(BJ)": 0.83, "rev-vdW-DF2": 0.66, "RPBE": 1.85, "ωB97M-V": 0.84}, "agreement": "The slab's 4 methods with dispersion agree on the sign, and span 0.18 eV, or 27% of r²SCAN+rVV10's value. RPBE, without dispersion, has the same sign as r²SCAN+rVV10."}, {"quantity": "reverse barrier", "definition": "The energy of the saddle less that of the path's end.", "eV": {"r²SCAN+rVV10": 0.81, "HSE06-D3(BJ)": 0.71, "rev-vdW-DF2": 0.71, "RPBE": 0.4, "ωB97M-V": 0.78}, "agreement": "The slab's 4 methods with dispersion span 0.10 eV, or 12% of r²SCAN+rVV10's value.", "zero_point_term_to_add_eV": {"r²SCAN+rVV10": -0.07}}, {"quantity": "largest rise", "definition": "Each method's own largest rise from one state to a later one, between the reactants and the products, among the states that it calculated. In r²SCAN+rVV10 it's from the adsorbed complex to the products apart.", "eV": {"r²SCAN+rVV10": 2.72, "HSE06-D3(BJ)": 2.79, "rev-vdW-DF2": 2.6, "RPBE": 1.85, "ωB97M-V": 2.88}, "agreement": "The slab's 4 methods with dispersion span 0.28 eV, or 10% of r²SCAN+rVV10's value."}, {"quantity": "adsorption energy", "definition": "The energy of the adsorbed complex less that of the reactants apart. It's negative where the gas binds, before it reacts. Only places near the reacting sites were searched.", "eV": {"r²SCAN+rVV10": -1.1, "HSE06-D3(BJ)": -1.17, "rev-vdW-DF2": -0.99, "RPBE": 0.17, "ωB97M-V": -1.16}, "agreement": "The slab's 4 methods with dispersion agree on the sign, and span 0.18 eV, or 16% of r²SCAN+rVV10's value. RPBE, without dispersion, has the opposite sign to r²SCAN+rVV10."}, {"quantity": "reaction energy", "definition": "The energy of the products apart less that of the reactants apart. It's negative where the step releases energy. The surface after was relaxed from this path's end, and may not be in its lowest form.", "eV": {"r²SCAN+rVV10": 1.62, "HSE06-D3(BJ)": 1.62, "rev-vdW-DF2": 1.62, "RPBE": 1.56, "ωB97M-V": 1.72}, "agreement": "The slab's 4 methods with dispersion agree on the sign, and span 0.10 eV, or 6% of r²SCAN+rVV10's value. RPBE, without dispersion, has the same sign as r²SCAN+rVV10."}, {"quantity": "reaction energy to the lowest product found", "definition": "The same equation's energy, to the lowest product of a separate search over sites and conformers, which a learned potential proposed and DFT relaxed. No path to that product was calculated. This case's series take this value. Its route or site, before it relaxed: at an OH bonded to one Si, with that group's own hydrogen, from a start that also touches an OH bonded to one Si. In it O98 is bonded to Si74 and Ru113; O105 is bonded to H109, Si81 and Ru113; Ru113 is bonded to O98, C131, C136, C130, C133, C134 and O105.", "eV": {"r²SCAN+rVV10": 1.18, "HSE06-D3(BJ)": 1.28, "rev-vdW-DF2": 1.24, "RPBE": 1.48, "ωB97M-V": 1.27}, "agreement": "The slab's 4 methods with dispersion agree on the sign, and span 0.10 eV, or 8% of r²SCAN+rVV10's value. RPBE, without dispersion, has the same sign as r²SCAN+rVV10."}, {"quantity": "reaction energy before anything leaves", "definition": "The energy of the path's end less that of the reactants apart.", "eV": {"r²SCAN+rVV10": -0.14, "HSE06-D3(BJ)": 0.11, "rev-vdW-DF2": -0.04, "RPBE": 1.45, "ωB97M-V": 0.06}, "agreement": "The slab's 4 methods with dispersion disagree on the sign, and span 0.25 eV, or 179% of r²SCAN+rVV10's value. RPBE, without dispersion, has the opposite sign to r²SCAN+rVV10."}, {"quantity": "desorption energy of what leaves", "definition": "The energy of the products apart less that of the path's end. It includes the surface's relaxation afterwards, and no barrier to it was searched for.", "eV": {"r²SCAN+rVV10": 1.76, "HSE06-D3(BJ)": 1.51, "rev-vdW-DF2": 1.66, "RPBE": 0.11, "ωB97M-V": 1.66}, "agreement": "The slab's 4 methods with dispersion agree on the sign, and span 0.25 eV, or 14% of r²SCAN+rVV10's value. RPBE, without dispersion, has the same sign as r²SCAN+rVV10."}], "rate_constants": {"about": "log₁₀ of rates in s⁻¹ over one saddle at one site, by harmonic transition-state theory. Each takes its method's energies, and r²SCAN+rVV10's quantum vibrations of the atoms that the zero-point terms cover, with those under 50 cm⁻¹ raised to that. The spread is that of the methods with dispersion. It isn't the whole error, since tunnelling, other paths, anharmonic motion and the other atoms' entropy are left out. None is given where a barrier is too low for the theory, or from a molecule that the method binds by under 3kT. They haven't been checked against measurements, and aren't rates of growth or etching.", "tables": [{"of": "From the adsorbed complex over the saddle. The molecule can desorb instead, so this doesn't rank gases by how readily they react. The products lie above this saddle, so the whole step can be far slower.", "rates": [{"celsius": 100, "log10_per_second": {"r²SCAN+rVV10": -10.5, "HSE06-D3(BJ)": -13.5, "rev-vdW-DF2": -8.9, "RPBE": null, "ωB97M-V": -13.6}, "spread_in_decades": 4.7}, {"celsius": 200, "log10_per_second": {"r²SCAN+rVV10": -5.6, "HSE06-D3(BJ)": -8.0, "rev-vdW-DF2": -4.3, "RPBE": null, "ωB97M-V": -8.1}, "spread_in_decades": 3.8}, {"celsius": 300, "log10_per_second": {"r²SCAN+rVV10": -2.4, "HSE06-D3(BJ)": -4.4, "rev-vdW-DF2": -1.4, "RPBE": null, "ωB97M-V": -4.5}, "spread_in_decades": 3.1}, {"celsius": 400, "log10_per_second": {"r²SCAN+rVV10": -0.2, "HSE06-D3(BJ)": -1.9, "rev-vdW-DF2": 0.7, "RPBE": null, "ωB97M-V": -1.9}, "spread_in_decades": 2.6}]}, {"of": "Backwards from the path's end over the saddle. The molecule can desorb instead, so this doesn't rank gases by how readily they react.", "rates": [{"celsius": 100, "log10_per_second": {"r²SCAN+rVV10": 3.0, "HSE06-D3(BJ)": 4.3, "rev-vdW-DF2": 4.4, "RPBE": null, "ωB97M-V": 3.4}, "spread_in_decades": 1.4}, {"celsius": 200, "log10_per_second": {"r²SCAN+rVV10": 5.2, "HSE06-D3(BJ)": 6.2, "rev-vdW-DF2": 6.3, "RPBE": null, "ωB97M-V": 5.5}, "spread_in_decades": 1.1}, {"celsius": 300, "log10_per_second": {"r²SCAN+rVV10": 6.6, "HSE06-D3(BJ)": 7.5, "rev-vdW-DF2": 7.5, "RPBE": null, "ωB97M-V": 6.9}, "spread_in_decades": 0.9}, {"celsius": 400, "log10_per_second": {"r²SCAN+rVV10": 7.6, "HSE06-D3(BJ)": 8.4, "rev-vdW-DF2": 8.4, "RPBE": null, "ωB97M-V": 7.8}, "spread_in_decades": 0.8}]}]}, "states": {"about": "All of these are r²SCAN+rVV10's, unless a key names another method. An atom's number is its place in the cell, and a bonded neighbour is any atom within about 1.3 times the sum of the covalent radii, which at a saddle can be a mere contact. Energies count from the surface before the step, with any arriving gas far away. An imaginary wavenumber is from DFT's curvature along a direction that the optimiser's model gave, so its size is a lower limit. Stiff vibrations are the harmonic ones above 1300 cm⁻¹, of the atoms around the reacting bonds alone. A slab's gap and edges are those of the whole thin slab at its k-points, surface states and underside included, so they aren't the material's own. Where a molecule has no bound empty level, its LUMO is a state of its box. The dipole is the whole cell's, and is positive where its positive end is on top.", "in_order": [{"state": "the surface before the step", "is": "a minimum", "lengths_Å": {"O105–H109": 0.96}, "stiff_vibrations_per_cm": [3799], "bonded_neighbours_Å": {"O105": "H109 0.96, Si81 1.63", "H109": "O105 0.96"}, "bader_charges_e": {"O105": -1.45, "H109": 0.62}, "gap_eV": {"r²SCAN+rVV10": 6.72, "HSE06-D3(BJ)": 7.77}, "band_edges_from_the_vacuum_eV": {"r²SCAN+rVV10": {"highest_filled": -8.31, "lowest_empty": -1.59}, "HSE06-D3(BJ)": {"highest_filled": -9.17, "lowest_empty": -1.4}}, "dipole_e_Å": -0.08}, {"state": "the arriving gas", "is": "a molecule of RuC₁₄H₂₀", "lengths_Å": {"Ru113–C114": 2.18, "Ru113–C115": 2.25, "Ru113–C118": 2.25, "Ru113–C119": 2.2, "Ru113–C120": 2.17}, "bonded_neighbours_Å": {"Ru113": "10 C at 2.15 to 2.25", "C114": "H121 1.08, C115 1.43, C120 1.44, Ru113 2.18", "C115": "C118 1.43, C114 1.43, C116 1.50, Ru113 2.25", "C118": "H127 1.08, C119 1.42, C115 1.43, Ru113 2.25", "C119": "H128 1.08, C118 1.42, C120 1.43, Ru113 2.20", "C120": "H129 1.08, C119 1.43, C114 1.44, Ru113 2.17"}, "bader_charges_e": {"Ru113": 0.73, "C114": -0.13, "C115": -0.08, "C118": -0.12, "C119": -0.11, "C120": -0.12}, "homo_lumo_gap_eV": {"r²SCAN+rVV10": 3.93, "HSE06-D3(BJ)": 4.75}}, {"state": "the adsorbed complex", "is": "a minimum off the path, the lowest that was found with the gas whole, which may lie at another site", "energy_eV": -1.1, "lengths_Å": {"Ru113–C114": 2.2, "Ru113–C115": 2.21, "Ru113–C118": 2.21, "Ru113–C119": 2.22, "Ru113–C120": 2.22, "Ru113–H102": 2.43, "C136–H102": 2.41}, "bonded_neighbours_Å": {"H102": "O98 0.99", "Ru113": "10 C at 2.16 to 2.22", "C114": "H121 1.08, C120 1.42, C115 1.43, Ru113 2.20", "C115": "C118 1.43, C114 1.43, C116 1.49, Ru113 2.21", "C118": "H127 1.08, C119 1.43, C115 1.43, Ru113 2.21", "C119": "H128 1.08, C120 1.43, C118 1.43, Ru113 2.22", "C120": "H129 1.08, C114 1.42, C119 1.43, Ru113 2.22", "C136": "H146 1.08, H147 1.09, C134 1.43, Ru113 2.18"}, "bader_charges_e": {"H102": 0.61, "Ru113": 0.69, "C114": -0.13, "C115": -0.1, "C118": -0.11, "C119": -0.11, "C120": -0.11, "C136": -0.14, "sum over the atoms from the gas": 0.08}, "gap_eV": {"r²SCAN+rVV10": 3.71, "HSE06-D3(BJ)": 4.57}, "dipole_e_Å": 0.38}, {"state": "the path's start", "is": "a minimum", "energy_eV": -1.05, "lengths_Å": {"H109–C114": 2.65, "Ru113–O105": 3.46, "O105–H109": 0.99, "Ru113–C114": 2.19, "Ru113–C115": 2.23, "Ru113–C118": 2.24, "Ru113–C119": 2.22, "Ru113–C120": 2.19}}, {"state": "the saddle", "is": "a saddle", "energy_eV": 0.67, "lengths_Å": {"H109–C114": 1.13, "Ru113–O105": 3.08, "O105–H109": 2.0, "Ru113–C114": 2.38, "Ru113–C115": 2.22, "Ru113–C118": 2.23, "Ru113–C119": 2.22, "Ru113–C120": 2.2}, "angles_deg": {"O105–H109–C114": 164, "Ru113–C114–H109": 76, "H109–O105–Ru113": 50, "C114–Ru113–O105": 68, "C115–Ru113–O105": 86, "C118–Ru113–O105": 122, "C119–Ru113–O105": 128, "C120–Ru113–O105": 93}, "imaginary_wavenumber_per_cm": 197, "bonded_neighbours_Å": {"O105": "Si81 1.58", "H109": "C114 1.13", "Ru113": "10 C at 2.15 to 2.38", "C114": "H121 1.10, H109 1.13, C120 1.50, C115 1.51, Ru113 2.38", "C115": "C118 1.40, C116 1.49, C114 1.51, Ru113 2.22", "C118": "H127 1.08, C115 1.40, C119 1.43, Ru113 2.23", "C119": "H128 1.08, C120 1.40, C118 1.43, Ru113 2.22", "C120": "H129 1.08, C119 1.40, C114 1.50, Ru113 2.20"}, "bader_charges_e": {"O105": -1.58, "H109": 0.14, "Ru113": 0.82, "C114": -0.08, "C115": -0.11, "C118": -0.09, "C119": -0.08, "C120": -0.11}, "gap_eV": {"r²SCAN+rVV10": 2.59, "HSE06-D3(BJ)": 3.57}, "dipole_e_Å": 1.33}, {"state": "the path's end", "is": "a minimum", "energy_eV": -0.14, "lengths_Å": {"H109–C114": 1.09, "Ru113–O105": 2.17, "O105–H109": 2.26, "Ru113–C114": 2.77, "Ru113–C115": 2.35, "Ru113–C118": 2.23, "Ru113–C119": 2.18, "Ru113–C120": 2.25}, "bonded_neighbours_Å": {"O105": "Si81 1.59, Ru113 2.17", "H109": "C114 1.09", "Ru113": "O105 2.17, 9 C at 2.18 to 2.35", "C114": "H109 1.09, H121 1.10, C120 1.51, C115 1.52", "C115": "C118 1.40, C116 1.49, C114 1.52, Ru113 2.35", "C118": "H127 1.08, C115 1.40, C119 1.43, Ru113 2.23", "C119": "H128 1.08, C120 1.41, C118 1.43, Ru113 2.18", "C120": "H129 1.08, C119 1.41, C114 1.51, Ru113 2.25"}, "bader_charges_e": {"O105": -1.5, "H109": 0.05, "Ru113": 0.93, "C114": 0.06, "C115": -0.09, "C118": -0.1, "C119": -0.1, "C120": -0.11}, "gap_eV": {"r²SCAN+rVV10": 3.38, "HSE06-D3(BJ)": 4.49}, "dipole_e_Å": 0.87}, {"state": "the surface after the step", "is": "a minimum", "lengths_Å": {"Ru113–O105": 1.97}, "bonded_neighbours_Å": {"O105": "Si81 1.61, Ru113 1.97", "Ru113": "O105 1.97, C130 2.07, C136 2.07, C134 2.10, C131 2.13, C133 2.17"}, "bader_charges_e": {"O105": -1.47, "Ru113": 0.81}, "gap_eV": {"r²SCAN+rVV10": 2.18, "HSE06-D3(BJ)": 3.54}, "band_edges_from_the_vacuum_eV": {"r²SCAN+rVV10": {"highest_filled": -4.7, "lowest_empty": -2.52}, "HSE06-D3(BJ)": {"highest_filled": -5.53, "lowest_empty": -1.99}}, "dipole_e_Å": 0.59}, {"state": "the leaving gas", "is": "a molecule of C₇H₁₀", "lengths_Å": {"H109–C114": 1.1}, "bonded_neighbours_Å": {"H109": "C114 1.10", "C114": "H109 1.10, H121 1.10, C120 1.50, C115 1.50", "C115": "C118 1.35, C116 1.49, C114 1.50", "C118": "H127 1.08, C115 1.35, C119 1.46", "C119": "H128 1.08, C120 1.35, C118 1.46", "C120": "H129 1.08, C119 1.35, C114 1.50"}, "bader_charges_e": {"H109": 0.02, "C114": 0.01, "C115": -0.04, "C118": -0.05, "C119": -0.04, "C120": -0.05}, "homo_lumo_gap_eV": {"r²SCAN+rVV10": 3.97, "HSE06-D3(BJ)": 4.78}}]}, "structures": {"about": "Positions in Å of the reacting groups and the atoms that hold them, with the vacuum along +z. The slab is periodic in its plane, so two bonded atoms may be printed a cell apart. The minima and saddles are r²SCAN+rVV10's.", "the path's start": "Si81 5.05 12.23 12.74; O105 4.87 11.39 14.12; H109 5.04 11.89 14.95; Ru113 5.56 13.53 16.75; C114 7.38 12.91 15.68; C115 7.41 12.31 16.98; C116 7.50 10.85 17.25; C117 8.96 10.38 17.27; C118 7.45 13.37 17.94; C119 7.44 14.61 17.24; C120 7.39 14.34 15.84; H121 7.42 12.37 14.75; H122 7.02 10.62 18.21; H123 6.95 10.31 16.47; H124 9.52 10.88 18.06; H125 9.44 10.58 16.32; H126 9.02 9.30 17.44; H127 7.47 13.24 19.01; H128 7.46 15.60 17.69; H129 7.38 15.07 15.05; C130 4.04 12.02 17.11; C131 4.00 13.02 18.13; C132 4.22 12.65 19.57; C133 3.87 14.41 17.81; C134 3.98 14.99 16.51; C135 4.19 16.47 16.40; C136 4.04 14.18 15.34; H137 4.35 11.03 17.45; H138 3.27 11.98 16.35; H139 4.87 11.77 19.65; H140 3.26 12.39 20.04; H141 4.67 13.46 20.15; H142 3.95 15.10 18.65; H143 4.59 16.90 17.32; H144 3.24 16.97 16.18; H145 4.88 16.71 15.59; H146 3.32 13.38 15.16; H147 4.33 14.70 14.43", "the saddle": "Si81 4.94 12.17 12.77; O105 4.62 11.31 14.05; H109 6.44 11.49 14.86; Ru113 5.53 12.92 16.52; C114 7.29 11.63 15.58; C115 6.85 11.18 16.95; C116 6.40 9.79 17.24; C117 7.58 8.86 17.51; C118 7.14 12.19 17.88; C119 7.61 13.35 17.18; C120 7.60 13.08 15.80; H121 8.10 11.03 15.12; H122 5.73 9.79 18.10; H123 5.82 9.42 16.39; H124 8.13 9.18 18.40; H125 8.28 8.85 16.67; H126 7.24 7.84 17.67; H127 7.00 12.12 18.95; H128 7.89 14.29 17.64; H129 7.92 13.76 15.03; C130 3.50 12.09 16.73; C131 3.83 12.84 17.88; C132 3.86 12.20 19.23; C133 4.33 14.18 17.77; C134 4.66 14.92 16.59; C135 5.45 16.19 16.76; C136 4.43 14.40 15.31; H137 3.39 11.02 16.86; H138 2.93 12.49 15.91; H139 4.05 11.13 19.15; H140 2.88 12.31 19.71; H141 4.60 12.65 19.89; H142 4.69 14.62 18.70; H143 6.01 16.21 17.70; H144 4.76 17.03 16.76; H145 6.13 16.34 15.92; H146 3.51 13.92 15.02; H147 4.94 14.90 14.49", "the path's end": "Si81 5.01 12.20 12.88; O105 4.70 11.54 14.30; H109 6.63 10.43 14.64; Ru113 5.04 12.61 16.15; C114 7.01 10.74 15.61; C115 6.01 10.55 16.73; C116 5.22 9.30 16.93; C117 6.11 8.05 16.97; C118 6.24 11.53 17.70; C119 7.00 12.58 17.09; C120 7.23 12.23 15.75; H121 7.93 10.16 15.80; H122 4.64 9.38 17.86; H123 4.49 9.19 16.12; H124 6.83 8.11 17.79; H125 6.66 7.96 16.03; H126 5.50 7.15 17.09; H127 5.86 11.53 18.71; H128 7.34 13.48 17.59; H129 7.81 12.82 15.06; C130 2.87 12.49 16.45; C131 3.45 13.03 17.62; C132 3.24 12.34 18.94; C133 4.36 14.13 17.58; C134 4.90 14.77 16.42; C135 6.06 15.71 16.59; C136 4.44 14.45 15.12; H137 2.39 11.52 16.56; H138 2.42 13.13 15.71; H139 3.18 11.26 18.80; H140 2.29 12.67 19.36; H141 4.03 12.56 19.66; H142 4.85 14.37 18.52; H143 6.53 15.63 17.57; H144 5.71 16.73 16.45; H145 6.81 15.53 15.82; H146 3.39 14.40 14.89; H147 5.05 14.82 14.31"}, "run_times": ["search for the step's paths with the learned potential PET-MAD and D3(BJ) (147 atoms): 6,320 s on 16 vCPUs (Intel Xeon).", "first guesses at the step's saddles with the learned potential PET-MAD and D3(BJ), 2 runs (147 atoms): 417 to 426 s each on 16 vCPUs (AMD EPYC, Intel Xeon).", "searches for saddles and their ends with a learned potential, and not DFT, 3 runs (147 atoms): 47 to 555 s each on one shared H100.", "turning groups about their bonds, with no energies: 4 s on 4 vCPUs (AMD EPYC).", "relaxations with a learned potential, and not DFT, 2 runs (130 to 147 atoms): 59 to 139 s each on one shared H100.", "checks of the proposed structures with the learned potential PET-MAD and D3(BJ), 2 runs (147 atoms): 72 to 329 s each on 8 vCPUs (AMD EPYC).", "r²SCAN+rVV10 relaxation in our DFT code, with the learned potential PET-MAD choosing the steps, 11 runs (112 to 147 atoms): 40 to 257 s each on 16 vCPUs (AMD EPYC, Intel Xeon).", "r²SCAN+rVV10 single point in our DFT code, with a search for lower electronic states, 14 runs (112 to 147 atoms): 43 to 331 s each on 16 vCPUs (AMD EPYC, Intel Xeon).", "r²SCAN+rVV10 relaxation of a molecule in our DFT code, with the learned potential PET-MAD choosing the steps (35 atoms): 99 s on 16 vCPUs (Intel Xeon).", "r²SCAN+rVV10 single point of a molecule in our DFT code, with a search for lower electronic states (35 atoms): 72 s on 16 vCPUs (AMD EPYC).", "r²SCAN+rVV10 search for saddles and their ends in our DFT code, with the learned potential PET-MAD choosing the steps (147 atoms): 1,377 s on 16 vCPUs (AMD EPYC).", "search for the lowest product with the learned potential PET-MAD and D3(BJ) (147 atoms): 722 s on 16 vCPUs (AMD EPYC).", "r²SCAN+rVV10 relaxation of a molecule in our DFT code, with the learned potential PET-MAD choosing the steps, 2 runs (17 atoms): 44 to 47 s each on 8 vCPUs (AMD EPYC, Intel Xeon).", "r²SCAN+rVV10 single point of a molecule in our DFT code, with a search for lower electronic states, 2 runs (17 atoms): 75 to 80 s each on 8 vCPUs (AMD EPYC, Intel Xeon).", "rev-vdW-DF2 single point in our DFT code, with a search for lower electronic states, 2 runs (112 to 130 atoms): 34 to 51 s each on 16 vCPUs (AMD EPYC).", "RPBE single point in our DFT code, with a search for lower electronic states, 2 runs (112 to 130 atoms): 29 to 32 s each on 16 vCPUs (AMD EPYC).", "HSE06-D3(BJ) single point in our DFT code, with a search for lower electronic states, 2 runs (112 to 130 atoms): 15 to 18 s each on one H200.", "ωB97M-V single point in our DFT code, with a search for lower electronic states, 2 runs (112 to 130 atoms): 29 to 43 s each on one H200.", "rev-vdW-DF2 single point of a molecule in our DFT code, with a search for lower electronic states (35 atoms): 35 s on 16 vCPUs (AMD EPYC).", "RPBE single point of a molecule in our DFT code, with a search for lower electronic states (35 atoms): 14 s on 16 vCPUs (AMD EPYC).", "HSE06-D3(BJ) single point of a molecule in our DFT code, with a search for lower electronic states (35 atoms): 14 s on one H200.", "ωB97M-V single point of a molecule in our DFT code, with a search for lower electronic states (35 atoms): 23 s on one H200.", "rev-vdW-DF2 single point of a molecule in our DFT code, with a search for lower electronic states (17 atoms): 33 s on 8 vCPUs (Intel Xeon).", "RPBE single point of a molecule in our DFT code, with a search for lower electronic states (17 atoms): 15 s on 8 vCPUs (AMD EPYC).", "HSE06-D3(BJ) single point of a molecule in our DFT code, with a search for lower electronic states (17 atoms): 46 s on 8 vCPUs (Intel Xeon).", "ωB97M-V single point of a molecule in our DFT code, with a search for lower electronic states (17 atoms): 84 s on 8 vCPUs (AMD EPYC).", "rev-vdW-DF2 single points on 4 structures in our DFT code, with a search for lower electronic states (147 atoms): 204 s on 16 vCPUs (AMD EPYC).", "RPBE single points on 4 structures in our DFT code, with a search for lower electronic states (147 atoms): 158 s on 16 vCPUs (AMD EPYC).", "HSE06-D3(BJ) single points on 4 structures in our DFT code, with a search for lower electronic states (147 atoms): 54 s on one H200.", "ωB97M-V single points on 4 structures in our DFT code, with a search for lower electronic states (147 atoms): 140 s on one H200.", "r²SCAN+rVV10 force constants by finite differences in our DFT code, 6 runs (35 to 147 atoms): 117 to 942 s each on 16 vCPUs (AMD EPYC).", "r²SCAN+rVV10 force constants by finite differences in our DFT code (17 atoms): 287 s on 8 vCPUs (AMD EPYC)."]}